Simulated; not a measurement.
{"formula": "Nd2Ti2O7", "space_group": "P2_1", "property": "relaxed structure and ground state", "method": {"name": "PBE0", "program": "our DFT code", "in_general": "The crystal is relaxed with density functional theory in our DFT code, a plane-wave PAW code, using PBE0, a hybrid functional with a quarter of exact exchange, with spin. DFT starts from a learned potential's guess (PET-MAD or PET-OMat) where that lies near the starting structure, and from the starting structure too where the guess goes far. A few collinear magnetic orders are tried wherever a moment survives, and the relaxation keeps the starting symmetry unless such an order lowers it. All this is at 0 K, for perfectly ordered crystals, without zero-point energy, spin–orbit coupling, a Hubbard U or long-range dispersion forces. Here r²SCAN relaxes each crystal first and searches its magnetic orders. PBE0 then relaxes it again on a coarser k-mesh, and its energy is corrected to the usual mesh by the change that r²SCAN shows between the two. In HSE06, where we tested it, that leaves an error of about 2 meV per atom in an insulator, and up to 20 in a metal. Where both functionals give a crystal no moments and a gap of over 0.15 eV, and r²SCAN shows that the coarser mesh displaces its structure, that is corrected in the same way.", "caveats": ["Holding 4f in the core can leave false steps in formation energy against La and Lu, which keep it in the valence. We haven't measured them in PBE0. A frozen 4f shell overstates the lanthanides' contraction. In our r²SCAN tests against measured cells, insulators' volumes were typically 2% too large with Pr or Nd and 1 to 2% too small with Dy to Tm, against 0.5% too large with Y, La or Lu.", "Our PAW files hold the 4f electrons of Nd in the core, as those of a trivalent ion, so its 4f moments and levels are left out unless a method treats that shell by name."]}, "notes": ["Nd is calculated as trivalent, with its 4f electrons held in the core, so their moment and levels are left out. Its PAW file is pslibrary's, regenerated by Quantum ESPRESSO 7.5's atomic code with an added f projector that was set by agreement with VASP.", "Holding 4f in the core can leave false steps in formation energy against La and Lu, which keep it in the valence. We haven't measured them in PBE0. A frozen 4f shell overstates the lanthanides' contraction. In our r²SCAN tests against measured cells, insulators' volumes were typically 2% too large with Pr or Nd and 1 to 2% too small with Dy to Tm, against 0.5% too large with Y, La or Lu."], "structure": {"cell": {"a": 7.643, "b": 5.475, "c": 13.105, "beta": 98.45}, "sites": [["Nd", "2a", 0.1453, 0, 0.0712], ["Nd", "2a", 0.2294, 0.5978, 0.4112], ["Nd", "2a", 0.2814, 0.1092, 0.6212], ["Nd", "2a", 0.351, 0.5693, 0.8824], ["Ti", "2a", 0.0315, 0.5936, 0.6198], ["Ti", "2a", 0.0726, 0.0679, 0.8202], ["Ti", "2a", 0.414, 0.5594, 0.1746], ["Ti", "2a", 0.472, 0.0953, 0.3777], ["O", "2a", 0.0222, 0.9106, 0.6831], ["O", "2a", 0.0432, 0.3363, 0.5198], ["O", "2a", 0.078, 0.8017, 0.9053], ["O", "2a", 0.1153, 0.3987, 0.7267], ["O", "2a", 0.1298, 0.2842, 0.9278], ["O", "2a", 0.1737, 0.6605, 0.1944], ["O", "2a", 0.2228, 0.0426, 0.3909], ["O", "2a", 0.2728, 0.6846, 0.592], ["O", "2a", 0.3272, 0.0042, 0.8058], ["O", "2a", 0.3735, 0.2779, 0.1126], ["O", "2a", 0.4095, 0.7675, 0.0596], ["O", "2a", 0.4325, 0.4147, 0.3188], ["O", "2a", 0.4675, 0.3372, 0.5218], ["O", "2a", 0.4973, 0.4034, 0.7296]], "relaxed_in": "PBE0", "starting_structure": "a measured one from the Crystallography Open Database", "before_relaxation": {"space_group": "P2_1", "cell": {"a": 7.675, "b": 5.464, "c": 13.002, "beta": 98.52}, "sites": [["Nd", "2a", 0.1452, 0, 0.075], ["Nd", "2a", 0.2282, 0.5898, 0.4069], ["Nd", "2a", 0.2805, 0.0981, 0.6186], ["Nd", "2a", 0.3513, 0.5608, 0.887], ["Ti", "2a", 0.0334, 0.5855, 0.6184], ["Ti", "2a", 0.0757, 0.0625, 0.8209], ["Ti", "2a", 0.4148, 0.5558, 0.1749], ["Ti", "2a", 0.4702, 0.0869, 0.3793], ["O", "2a", 0.0253, 0.9017, 0.6845], ["O", "2a", 0.0409, 0.3184, 0.5204], ["O", "2a", 0.0774, 0.7931, 0.906], ["O", "2a", 0.1133, 0.3896, 0.7285], ["O", "2a", 0.1269, 0.2816, 0.9298], ["O", "2a", 0.1746, 0.6526, 0.1954], ["O", "2a", 0.2248, 0.0368, 0.3923], ["O", "2a", 0.2725, 0.6719, 0.5911], ["O", "2a", 0.326, 0.0028, 0.8067], ["O", "2a", 0.3756, 0.2769, 0.1078], ["O", "2a", 0.4073, 0.7676, 0.0586], ["O", "2a", 0.4338, 0.4062, 0.3188], ["O", "2a", 0.4694, 0.3203, 0.519], ["O", "2a", 0.4999, 0.3955, 0.7305]]}}, "values": {"volume_Å3_per_atom": 12.33, "density_g_per_cm3": 6.08, "band_gap_eV": 5.38, "least_direct_gap_eV": 5.38, "magnetic_order_without_4f_moments": "none"}, "measured": ["Measured at 293 K: a = 7.675 Å, b = 5.464 Å, c = 13.002 Å and β = 98.52° (Ishizawa et al., Acta Crystallographica E, 2013; COD 2237725). The relaxed volume is 0.6% larger. In the measured cell, the relaxed fractional coordinates put every atom within 0.08 Å of its measured place."], "notes_on_the_results": {"notes": ["Relaxed Nd₂Ti₂O₇: space group P2_1, 44 atoms in the primitive cell, 12.33 Å³ per atom, 6.08 g/cm³", "Neighbours: Nd1 has 7 O at 2.32 to 2.45 Å. Nd2 has 9 O at 2.33 to 2.83 Å [1 more O at 3.05 Å]. Nd3 has 9 O (8 at 2.35 to 2.58 and 1 at 3.01 Å) [3 more O at 3.17 to 3.23 Å]. Nd4 has 8 O at 2.39 to 2.68 Å [1 more O at 3.25 Å]. Ti1, Ti3 and Ti4 have 6 O (5 at 1.75 to 2.03 and 1 at 2.27 to 2.31 Å) [TiO₆ octahedron, uneven bonds, angles 78 to 104°]. Ti2 has 6 O at 1.83 to 2.24 Å [TiO₆ octahedron, uneven bonds, angles 82 to 102°]. O1, O8, O9 and O12 have 2 Ti at 1.92 to 2.03 Å (136 to 157° apart) and 2 Nd at 2.33 to 2.58 Å. O2 and O13 have 2 Ti (1 at 1.93 to 1.94 and 1 at 2.27 to 2.31 Å) and 3 Nd at 2.41 to 2.72 Å. O3, O5 and O11 have 1 Ti at 1.83 to 1.89 Å and 3 Nd at 2.41 to 2.54 Å. O4 and O14 have 2 Ti (1 at 1.80 and 1 at 2.24 to 2.31 Å) (147° apart) and 2 Nd at 2.56 to 2.68 Å. O6 has 2 Ti at 1.93 and 1.97 Å (146° apart) and 2 Nd at 2.45 and 2.83 Å. O7 has 2 Ti at 1.95 and 1.96 Å (161° apart) and 3 Nd (1 at 2.45, 1 at 3.01 and 1 at 3.05 Å). O10 has 1 Ti at 1.75 Å and 2 Nd at 2.32 and 2.39 Å. The shortest Nd–Ti distance is 3.26 Å, Ti–Ti 3.66 Å and Nd–Nd 3.82 Å.", "Formation energy: −3.471 eV per atom, from double hcp Nd (space group P6_3/mmc), ω-Ti (space group P6/mmm; PBE0 puts this form 12 meV per atom lower than hcp Ti) and O₂ molecules.", "Magnetism: no moments. Nd's 4f moment is left out, since its 4f electrons are held in the core.", "r²SCAN had relaxed the crystal to 12.40 Å³ per atom.", "Band gap (PBE0): 5.38 eV, direct, at Γ. On this structure r²SCAN's gap is 3.45 eV, and direct."]}, "run_times": {"this_calculation": ["The learned potential PET-OMat, first guess at the structure, which DFT may not use (44 atoms): 14 s on 4 vCPUs (AMD EPYC).", "Our DFT code, r²SCAN single point, 3 runs (44 atoms): from 28 s to 97 s (both of those: 80 k-points) on 16 vCPUs, summing to 2.6 min.", "Our DFT code, r²SCAN single point (44 atoms, 9 k-points): 16 s on 4 vCPUs (AMD EPYC).", "Our DFT code, r²SCAN relaxation (44 atoms, 18 k-points, 8 steps): 20 s on 16 vCPUs (AMD EPYC).", "Our DFT code, PBE0 relaxation (44 atoms, 9 k-points, 8 steps): 27 min on 16 vCPUs (Intel Xeon).", "Our DFT code, r²SCAN single point with band energies, 2 runs (44 atoms, 18 k-points): 12 s (bands at 5 k-points) and 36 s (bands at 71 k-points) on 16 vCPUs (AMD EPYC).", "Our DFT code, PBE0 single point (44 atoms, 12 k-points): 6.4 min on 16 vCPUs (Intel Xeon).", "Together these used 9.8 vCPU-hours."]}}